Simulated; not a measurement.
{"material": "BaSi on α-Ga₂O₃(0001)", "family": "contacts to zinc oxide and gallium oxide", "design": {"semiconductor": "alpha-Ga2O3", "face": "(0001)", "contact": "BaSi"}, "name": "BaSi on α-Ga₂O₃(0001)", "semiconductor": "alpha-Ga2O3", "semiconductor_face": "(0001)", "contact": "BaSi", "contact_structure": "relaxed from COD 2311051", "contact_space_group": "Cmcm", "spin": "none, so any magnetic order is left out", "terminating_element": null, "segregated_element": null, "method": "Periodic cells of alternating semiconductor and contact, each with two interfaces and its own orientation of the contact, which takes the strain. The learned potential PET-MAD chose each cell's endings and arrangement. Our DFT code then relaxed all but the semiconductor's middle in r²SCAN (PAW, 480 eV). A barrier joins r²SCAN's Fermi level to the bulk's HSE06 band edges through the electrostatic potential in that middle, with spin–orbit coupling in the valence edge. It and the interface energy are means of the cell's two interfaces. The interface energy is against the bulk semiconductor and the strained contact, whose strain energy is the learned potential's, at the chemical potentials given, which are in the middle of any range that is left free, and against the pure element for any added atoms. That with no reservoir has each cell at the potentials that favour it least, of those that the two crystals allow. A relaxation has settled once its forces are under 0.12 eV/Å and the next step promises under 0.03 eV, or once they are under 0.35 eV/Å and two steps have gained under 0.03 eV.", "check_against_measurements": {"summary": "This method failed its comparison with measurements on such contacts. Against published electron barriers of 28 contacts on ZnO and β-Ga₂O₃, it was 0.57 eV off (root mean square), and 0.28 eV too low on average. The difference between two contacts was 0.75 eV off, which is worse than the 0.25 eV of predicting none, as it makes barriers vary with the metal far more than measured ones do. Compounds and interface energies are unchecked. That comparison came before the search was made to favour stoichiometric faces, and a rerun of most of its cases was still worse than predicting none. The calculated gaps of ZnO and β-Ga₂O₃ are only 2.50 and 4.19 eV, against a measured 3.35 (as quoted in Allen's thesis, University of Canterbury, 2008) and 4.88 (as quoted by Mock et al., Physical Review B 96, 245205, 2017), so hole barriers are probably too low. So these values are this method's, and aren't known to be a real contact's.", "properties": {}}, "notes": ["every interface is clean and at 0 K; the search lets the outer 3 to 4 Å of each crystal mix, which for a reactive metal can take up most or all of the contact, as that may be only 11 Å thick", "the search is short and can miss the lowest arrangement, and the barriers have no image lowering or band bending", "the k-mesh is shifted to leave out the zone's centre, so states at a band's very edge aren't sampled; a negative barrier means that the Fermi level lies in the band, and its size is rough", "VASP supplied the band edges' small steps from the k-mesh to the true extrema, and the spin–orbit shift", "in choosing the cells, any more or less O than a stoichiometric face has was priced at whichever end of the semiconductor's range of chemical potentials favours it least"], "caution": "Some of these results are doubtful; see the notes after them.", "electron_barrier_eV": -0.04, "hole_barrier_eV": 4.67, "hse06_band_gap_eV": 4.62, "interface_energy_J_per_m2": -4.76, "interface_energy_with_no_reservoir_J_per_m2": -1.52, "values_are": "means over the cells", "cells_without_a_result": 0, "barrier_standard_error_eV": 1.64, "barrier_standard_error_is": "from the difference between a cell's two interfaces", "chemical_potentials_against_the_elements_eV": {"Ga": -2.59, "O": -1.72, "Ba": -0.53, "Si": -0.53}, "cells": [{"contact_face": "(010)", "contact_strains_percent": [4.1, -1.5], "area_angstrom2": 43.0, "formula": "Ba12Ga35O62Si10", "electron_barrier_eV": -0.04, "hole_barrier_eV": 4.67, "interface_energy_J_per_m2": -4.76, "rough_electron_barriers_at_the_semiconductors_upper_and_lower_faces_from_the_field_in_its_middle_eV": [-1.68, 1.59], "depth_of_the_deepest_atom_whose_bonding_differs_from_the_bulks_angstrom": 3.7, "k_mesh": [6, 4, 1], "largest_force_eV_per_angstrom": 0.077, "relaxation_settled": true, "thickest_mixed_layer_angstrom": 2.7, "contact_atoms": 22, "contact_atoms_over_3.6_angstrom_from_the_semiconductors": 9, "structure_from_the_learned_potential": {"lattice_angstrom": [[4.984, 0.0, 0.0], [0.0, 8.633, 0.0], [1.661, -3.861, 37.808]], "species": ["O", "O", "O", "O", "Ba", "O", "Ba", "O", "Ga", "Ga", "Ga", "O", "O", "O", "O", "O", "O", "Ga", "Ga", "Ga", "Ga", "O", "O", "O", "O", "O", "O", "Ga", "Ga", "Ga", "Ga", "O", "O", "O", "O", "O", "O", "Ga", "Ga", "Ga", "Ga", "O", "O", "O", "O", "O", "O", "Ga", "Ga", "Ga", "Ga", "O", "O", "O", "O", "O", "O", "Ga", "Ga", "Ga", "Ga", "O", "O", "O", "O", "O", "O", "Ga", "Ga", "Ga", "Ga", "O", "O", "O", "O", "O", "O", "Ga", "Ga", "Ga", "Ga", "O", "O", "O", "O", "O", "O", "Ga", "Ga", "Ga", "Ga", "O", "O", "O", "O", "O", "O", "Si", "Si", "O", "Ba", "O", "Ba", "Ba", "Ba", "Si", "Si", "Si", "Si", "Ba", "Ba", "Ba", "Ba", "Si", "Si", "Si", "Si", "Ba", "Ba"], "cartesian_positions_angstrom": [[2.594, 7.732, -11.939], [1.694, 4.033, -12.075], [0.063, 8.592, -9.968], [4.888, 2.861, -9.686], [2.668, 7.597, -9.197], [0.105, 5.786, -9.231], [2.506, 3.965, -9.169], [2.286, 1.423, -8.876], [0.362, 1.349, -8.817], [0.044, 5.79, -7.394], [2.508, 1.452, -7.016], [3.232, 5.738, -6.875], [0.632, 1.428, -6.853], [0.866, 7.344, -6.778], [0.949, 4.294, -6.758], [3.434, 8.557, -6.733], [3.316, 3.041, -6.723], [-0.01, 2.957, -5.811], [2.489, 7.157, -5.813], [4.971, -0.036, -5.466], [2.483, 4.353, -5.487], [1.708, 8.548, -4.536], [4.22, 1.544, -4.531], [1.534, 2.876, -4.538], [4.192, 4.222, -4.496], [1.74, 5.866, -4.496], [4.018, 7.193, -4.499], [2.492, 1.439, -3.657], [0.0, 5.755, -3.657], [0.0, 2.878, -3.064], [2.492, 7.194, -3.064], [0.757, 4.445, -2.24], [3.249, 2.75, -2.24], [0.979, 1.439, -2.24], [3.249, 0.128, -2.24], [0.757, 7.066, -2.24], [3.471, 5.755, -2.24], [2.492, 4.316, -1.417], [0.0, 0.0, -1.417], [2.492, 1.439, -0.823], [0.0, 5.755, -0.823], [4.228, 1.311, 0.0], [1.736, 3.006, 0.0], [4.005, 4.316, 0.0], [1.736, 5.627, 0.0], [4.228, 7.322, 0.0], [1.513, 8.633, 0.0], [0.0, 2.878, 0.823], [2.492, 7.194, 0.823], [2.492, 4.316, 1.417], [4.984, 8.633, 1.417], [3.249, 5.884, 2.24], [0.757, 4.188, 2.24], [3.471, 2.878, 2.24], [0.757, 1.567, 2.24], [3.249, 8.505, 2.24], [0.979, 7.194, 2.24], [0.0, 5.755, 3.064], [2.492, 1.439, 3.064], [0.0, 2.878, 3.657], [2.492, 7.194, 3.657], [1.72, 2.743, 4.545], [4.242, 4.435, 4.552], [1.52, 5.77, 4.551], [4.217, 7.062, 4.548], [1.745, 0.114, 4.558], [4.013, 1.451, 4.551], [2.493, 4.315, 5.272], [4.982, 8.631, 5.281], [0.005, 5.762, 5.892], [2.494, 1.431, 5.889], [3.224, 2.993, 6.79], [3.276, 5.632, 6.814], [3.49, 0.014, 6.813], [0.989, 4.339, 6.813], [0.788, 1.312, 6.823], [0.753, 7.304, 6.833], [4.971, 2.887, 7.461], [2.508, 7.2, 7.518], [0.025, 8.634, 8.136], [2.51, 4.312, 8.125], [4.242, 4.196, 9.002], [4.234, 1.556, 9.056], [1.77, 8.516, 9.064], [1.807, 5.864, 9.108], [4.057, 7.191, 9.13], [1.578, 2.916, 9.146], [0.078, 5.738, 9.727], [2.517, 1.438, 9.85], [0.03, 2.856, 10.288], [2.52, 7.22, 10.389], [0.858, 1.414, 11.306], [0.783, 7.348, 11.318], [3.396, 0.134, 11.328], [3.333, 2.976, 11.359], [0.322, 4.542, 11.389], [3.072, 5.84, 11.612], [4.986, 0.068, 11.83], [3.758, 4.43, 12.03], [0.062, 0.093, 13.45], [2.406, 1.71, 13.515], [3.661, 4.298, 13.628], [1.293, 6.075, 13.577], [4.239, 4.19, 16.308], [4.4, 8.523, 16.27], [1.806, 6.378, 17.171], [1.825, 2.035, 17.158], [1.807, 4.203, 18.536], [1.842, 8.511, 18.558], [4.302, 6.389, 19.572], [4.317, 2.006, 19.537], [1.806, 4.223, 22.028], [1.804, 8.532, 22.492], [4.303, 6.264, 23.206], [4.288, 2.129, 23.01], [4.337, 4.133, 24.254], [4.54, 8.767, 24.609], [1.877, 6.488, 25.94], [1.856, 2.422, 26.17]]}, "structure_relaxed_in_r2scan": {"lattice_angstrom": [[4.984, 0.0, 0.0], [0.0, 8.633, 0.0], [1.649, -3.826, 37.854]], "species": ["O", "O", "O", "O", "Ba", "O", "Ba", "O", "Ga", "Ga", "Ga", "O", "O", "O", "O", "O", "O", "Ga", "Ga", "Ga", "Ga", "O", "O", "O", "O", "O", "O", "Ga", "Ga", "Ga", "Ga", "O", "O", "O", "O", "O", "O", "Ga", "Ga", "Ga", "Ga", "O", "O", "O", "O", "O", "O", "Ga", "Ga", "Ga", "Ga", "O", "O", "O", "O", "O", "O", "Ga", "Ga", "Ga", "Ga", "O", "O", "O", "O", "O", "O", "Ga", "Ga", "Ga", "Ga", "O", "O", "O", "O", "O", "O", "Ga", "Ga", "Ga", "Ga", "O", "O", "O", "O", "O", "O", "Ga", "Ga", "Ga", "Ga", "O", "O", "O", "O", "O", "O", "Si", "Si", "O", "Ba", "O", "Ba", "Ba", "Ba", "Si", "Si", "Si", "Si", "Ba", "Ba", "Ba", "Ba", "Si", "Si", "Si", "Si", "Ba", "Ba"], "cartesian_positions_angstrom": [[2.44, 7.681, -11.909], [1.886, 3.971, -11.963], [0.035, 8.602, -9.937], [4.901, 2.885, -9.676], [2.692, 7.604, -9.286], [0.053, 5.791, -9.216], [2.55, 3.965, -9.239], [2.285, 1.43, -8.869], [0.363, 1.367, -8.845], [0.038, 5.785, -7.407], [2.505, 1.449, -7.037], [3.241, 5.724, -6.808], [0.636, 1.419, -6.821], [0.848, 7.324, -6.726], [0.939, 4.302, -6.719], [3.418, 8.56, -6.693], [3.307, 3.028, -6.684], [-0.009, 2.951, -5.809], [2.484, 7.157, -5.807], [4.968, -0.035, -5.474], [2.484, 4.357, -5.495], [1.698, 8.54, -4.495], [4.229, 1.541, -4.49], [1.527, 2.883, -4.501], [4.192, 4.213, -4.462], [1.746, 5.864, -4.459], [4.014, 7.201, -4.462], [2.492, 1.439, -3.657], [0.0, 5.755, -3.657], [0.0, 2.878, -3.064], [2.492, 7.194, -3.064], [0.757, 4.445, -2.24], [3.249, 2.75, -2.24], [0.979, 1.439, -2.24], [3.249, 0.128, -2.24], [0.757, 7.066, -2.24], [3.471, 5.755, -2.24], [2.492, 4.316, -1.417], [0.0, 0.0, -1.417], [2.492, 1.439, -0.823], [0.0, 5.755, -0.823], [4.228, 1.311, 0.0], [1.736, 3.006, 0.0], [4.005, 4.316, 0.0], [1.736, 5.627, 0.0], [4.228, 7.322, 0.0], [1.513, 8.633, 0.0], [0.0, 2.878, 0.823], [2.492, 7.194, 0.823], [2.492, 4.316, 1.417], [4.984, 8.633, 1.417], [3.249, 5.884, 2.24], [0.757, 4.188, 2.24], [3.471, 2.878, 2.24], [0.757, 1.567, 2.24], [3.249, 8.505, 2.24], [0.979, 7.194, 2.24], [0.0, 5.755, 3.064], [2.492, 1.439, 3.064], [0.0, 2.878, 3.657], [2.492, 7.194, 3.657], [1.728, 2.748, 4.512], [4.236, 4.442, 4.517], [1.514, 5.765, 4.516], [4.224, 7.065, 4.515], [1.741, 0.124, 4.52], [4.007, 1.446, 4.516], [2.493, 4.319, 5.298], [4.983, 8.634, 5.303], [0.003, 5.764, 5.905], [2.493, 1.436, 5.901], [3.228, 3.007, 6.763], [3.259, 5.632, 6.777], [3.49, 0.014, 6.778], [0.991, 4.334, 6.782], [0.772, 1.317, 6.786], [0.757, 7.321, 6.794], [4.969, 2.892, 7.494], [2.508, 7.207, 7.539], [0.022, 8.643, 8.162], [2.503, 4.318, 8.157], [4.245, 4.208, 8.99], [4.217, 1.574, 9.033], [1.767, 8.528, 9.05], [1.771, 5.878, 9.077], [4.029, 7.184, 9.085], [1.561, 2.899, 9.117], [0.059, 5.758, 9.793], [2.514, 1.442, 9.909], [0.029, 2.854, 10.299], [2.503, 7.213, 10.393], [0.845, 1.392, 11.295], [0.754, 7.328, 11.301], [3.392, 0.115, 11.305], [3.31, 2.95, 11.352], [0.291, 4.518, 11.406], [3.044, 5.814, 11.577], [4.971, 0.055, 11.834], [3.718, 4.409, 12.033], [0.032, 0.088, 13.447], [2.359, 1.691, 13.626], [3.58, 4.297, 13.629], [1.343, 6.071, 13.686], [4.265, 4.163, 16.289], [4.388, 8.496, 16.247], [1.837, 6.361, 17.152], [1.847, 2.018, 17.126], [1.829, 4.185, 18.52], [1.83, 8.484, 18.551], [4.329, 6.351, 19.623], [4.333, 2.019, 19.576], [1.837, 4.247, 22.128], [1.808, 8.547, 22.375], [4.21, 6.34, 23.219], [4.184, 2.102, 23.037], [4.578, 4.141, 24.388], [4.564, 8.704, 24.606], [1.954, 6.496, 25.911], [1.9, 2.337, 26.094]]}}], "notes_on_the_results": {"notes": ["in cell 1 one or more of the contact's atoms have at least four O neighbours, as in their oxide, which the mixed layer's thickness can miss; the barrier is that of this reacted interface", "in cell 1 the two interfaces together hold much more O than the semiconductor's formula gives, as the search could add and remove atoms; a real contact with less O to draw on could have another barrier", "at electron barriers under 0.27 eV the Fermi level is inside r²SCAN's own conduction band, whose electrons may hold the barrier up", "in its cell the two crystals have mixed, so the interface isn't abrupt: the barrier there is that of the mixed layer found, and not of the contact's own crystal and face, and the interface energy includes the heat of that reaction, as far as this thin cell and short search let it go", "the search could add or remove atoms at the chemical potentials given, as if from a reservoir, and the interface energy includes what that gained; had the two crystals been their only source, with pure elements left over, the same cells would give −1.52 J/m², or less if those elements reacted in turn"]}, "run_times": ["structure search with the learned potential PET-MAD (119 atoms): 439 s on 16 vCPUs (Intel Xeon).", "r²SCAN relaxation in our DFT code (119 atoms): 193 s on 16 vCPUs (Intel Xeon).", "r²SCAN single point in our DFT code (119 atoms): 472 s on 16 vCPUs (Intel Xeon)."]}